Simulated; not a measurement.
{"formula": "Pd2Cu", "space_group": "P6_3/mmc", "property": "orbital make-up of the electronic states", "method": {"name": "r²SCAN, with Löwdin's projections of the states", "program": "our DFT code", "known_error": "In our tests on 61 crystals, our DFT code and VASP agreed within 0.05 eV on a centre and 1 point on a share nine times in ten, but another choice of orbitals often changes a share by 10 to 60% of itself, and typically moves a centre by 0.1 eV, or by 0.3 for an early metal's d and 0.7 for a metal's p."}, "notes": ["Our DFT code projects the states on free atoms' orbitals, made orthogonal by Löwdin's method, and our own script averages over energy, so counts and shares are approximate.", "A shell's centre is the mean energy of the middle 80% of its filled states, over all its element's atoms, and its marks are the means around their 10% and 90% points. Its count includes its share of the bonds, so a formally empty shell has one too.", "Energies are from the Fermi level, and states are counted down to −12 eV. A shell may have gaps between its marks, so its centre is a mean and needn't be a level. Weight in a distant band can pull a mark far out, and the centre too.", "Densities of states are of both spins, and are converged to about 5%, except beside narrow peaks and in dips. Those at the Fermi level are averaged over about 0.1 eV, so beside a steep edge they take in its tail.", "The rest of the states lies in shells that aren't named, such as most elements' outer s, or in no orbital, as between the atoms. Most metals' empty p shells aren't projected on, so their neighbours' counts and shares take in part of that weight."], "caution": "The crystal's structure or ground state is in some doubt; see the notes after the results.", "structure": {"cell": {"a": 4.317, "c": 5.203}, "sites": [["Pd", "2a", 0, 0, 0], ["Pd", "2c", "1/3", "2/3", 0.25], ["Cu", "2d", "1/3", "2/3", 0.75]], "relaxed_in": "r²SCAN", "starting_structure": "a calculated one from the Open Quantum Materials Database"}, "values": {"filled_shells": {"Pd 4d": {"electrons_per_atom": 9.4, "centre_eV": -2.4, "lower_mark_eV": -4.4, "upper_mark_eV": -0.4}, "Cu 3d": {"electrons_per_atom": 9.8, "centre_eV": -1.93, "lower_mark_eV": -3.7, "upper_mark_eV": -0.6}}, "states_at_the_fermi_level_per_eV_per_atom": 1.15, "mean_states_per_eV_per_atom_in_ranges_from_the_fermi_level": {"−1.5 to 0 eV": 2.16, "−0.3 to 0 eV": 2.08, "0 to 0.3 eV": 0.63, "0 to 1.5 eV": 0.3}, "shares_at_the_fermi_level_percent": {"Pd 4d": 75, "Cu 3d": 17, "the rest": 7}, "states_at_the_fermi_level_per_eV_per_atom_of_its_element": {"Pd 4d": 1.29, "Cu 3d": 0.6}}, "ground_state": {"method": "r²SCAN", "program": "our DFT code", "energy_above_hull_meV_per_atom": 67, "magnetic_order": "none"}, "notes_on_the_results": {"notes": ["Within 1.5 eV of the Fermi level the density of states, per eV and atom and averaged over about 0.1 eV, is highest (3.23) at −0.85 eV. It stays above half of that from −1.33 to −0.08 eV. Within 1.5 eV of the Fermi level it is lowest (0.13) at +0.80 eV.", "The remaining notes are on the crystal's structure and ground state.", "Another structure of this formula, one from Alexandria in space group I4/mmm, lies 66 meV per atom below the crystal."]}, "run_times": {"this_property": ["Our DFT code, r²SCAN single point with density of states (6 atoms, 700 k-points, 4,212-point k-mesh for the density of states): 52 s on 4 vCPUs (Intel Xeon)."]}}